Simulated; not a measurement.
{"formula": "Mg3MnNi8", "space_group": "R3m", "property": "relaxed structure and formation energy", "method": {"name": "r²SCAN", "program": "dft", "known_error": "On magnetic metals in our tests, it missed measured formation enthalpies by 0.08 eV per atom and volumes by 2% on average. Its competing phases and elements may have used any of our builds. Put on one zero, their energies agreed within 0.13 meV per atom in nine of ten, but about one magnetic run in fifty ended in another state."}, "notes": ["A learned potential took the relaxation's first steps, and DFT finished it. No distortion of lower symmetry was looked for, except any that an order of spins or orbitals brings, so the crystal may be unstable against one.", "The hull is built from a list of measured and predicted phases of these elements, in the same method. Most of those were relaxed by a learned potential and then loosely by DFT, which in a few left the potential's cell as it was.", "In our tests the cohesive energies of 22 transition metals missed by 0.4 eV per atom on average, and a compound carries its elements' errors in proportion.", "The states at the Fermi level are averaged over about 0.1 eV.", "A label such as Mg1 counts that element's sites, in the structure's order.", "The formation energy is relative to hcp Mg, antiferromagnetic δ-Mn (lower in r²SCAN than its usual form) and ferromagnetic fcc Ni.", "Our list of phases has no other structure of this formula, so none was compared.", "r²SCAN can give a metal moments that are too large, or that the real one lacks, and can choose the wrong order."], "caution": "Some of these results are doubtful; see the notes after them.", "structure": {"cell": {"a": 4.749, "c": 23.268}, "sites": [["Mg", "3a", 0, 0, 0], ["Mg", "3a", 0, 0, 0.126], ["Mg", "3a", 0, 0, 0.5025], ["Mn", "3a", 0, 0, 0.6266], ["Ni", "3a", 0, 0, 0.3136], ["Ni", "3a", 0, 0, 0.8136], ["Ni", "9b", 0.1662, 0.8338, 0.8978], ["Ni", "9b", 0.1674, 0.8326, 0.3961]], "relaxed_in": "r²SCAN", "before_relaxation": {"source": "a calculated one from the Alexandria database", "space_group": "R3m", "cell": {"a": 4.799, "c": 23.391}, "sites": [["Mg", "3a", 0, 0, 0], ["Mg", "3a", 0, 0, 0.1262], ["Mg", "3a", 0, 0, 0.5032], ["Mn", "3a", 0, 0, 0.6271], ["Ni", "3a", 0, 0, 0.3137], ["Ni", "3a", 0, 0, 0.8138], ["Ni", "9b", 0.1662, 0.8338, 0.8981], ["Ni", "9b", 0.1674, 0.8326, 0.3961]]}}, "values": {"formation_energy_eV_per_atom": -0.16, "energy_above_hull_meV_per_atom": 24, "cohesive_energy_eV_per_atom": 3.96, "band_gap_eV": 0.0, "states_at_fermi_level_per_eV_per_atom": 0.74, "unenhanced_sommerfeld_coefficient_mJ_per_K2_per_mol_of_atoms": 1.75, "density_g_per_cm3": 6.55, "volume_Å3_per_atom": 12.62, "magnetic_order": "ferromagnetic", "kind_of_order_is_decided_in_this_method": false, "net_moment_μB_per_formula_unit": 7.45, "dimensions_of_bonding": 3, "is_polar": true, "nearest_neighbours_Å": {"Ni–Ni": 2.36, "Mg–Ni": 2.74, "Mn–Ni": 2.75}, "neighbours": {"Mg1": "12 Ni (3 at 2.74, 3 at 2.78 and 6 at 2.79 Å), 3 Mn at 2.90 Å and 1 Mg at 2.93 Å", "Mg2": "12 Ni (3 at 2.78, 6 at 2.79 and 3 at 2.81 Å) and 4 Mg (3 at 2.92 and 1 at 2.93 Å)", "Mg3": "12 Ni (6 at 2.78, 3 at 2.79 and 3 at 2.83 Å), 1 Mn at 2.89 Å and 3 Mg at 2.92 Å", "Mn": "12 Ni (3 at 2.75 and 9 at 2.78 Å) and 4 Mg (1 at 2.89 and 3 at 2.90 Å)", "Ni1": "6 Ni at 2.36 Å, 3 Mg at 2.78 Å and 3 Mn at 2.78 Å [icosahedron]", "Ni2": "6 Ni at 2.39 Å and 6 Mg (3 at 2.78 and 3 at 2.79 Å) [icosahedron]", "Ni3": "6 Ni at 2.36 to 2.39 Å, 4 Mg (1 at 2.74, 2 at 2.78 and 1 at 2.81 Å) and 2 Mn at 2.78 Å [icosahedron]", "Ni4": "6 Ni (3 at 2.36, 2 at 2.38 and 1 at 2.39 Å), 1 Mn at 2.75 Å and 5 Mg (4 at 2.79 and 1 at 2.83 Å) [icosahedron]"}, "lowest_mixture_of_other_formulas": [{"formula": "MgNi2", "space_group": "P6_3/mmc", "share_of_atoms": 0.75, "formation_energy_eV_per_atom": -0.167, "structure_is_from": "the Materials Project"}, {"formula": "MnNi3", "space_group": "Pm-3m", "share_of_atoms": 0.167, "formation_energy_eV_per_atom": -0.203, "structure_is_from": "the Materials Project"}, {"formula": "MnNi", "space_group": "Pm-3m", "share_of_atoms": 0.083, "formation_energy_eV_per_atom": -0.292, "structure_is_from": "the Materials Project"}], "energy_above_that_mixture_meV_per_atom": 24}, "notes_on_the_results": {"notes": ["The relaxed crystal is itself among the listed phases, one from Alexandria.", "The magnetic order is undecided, since the lowest states are too close to rank with confidence."]}, "run_times": {"relaxation_and_ground_state": ["The learned potential PET-OMat, first guess at the structure, which DFT may not use (12 atoms): 9 s on 4 vCPUs (Intel Xeon).", "r²SCAN single point, 10 runs (spin-polarised): from 9 s (12 atoms, 64 k-points) to 7.2 min (24 atoms, 196 k-points, light settings) on 4 vCPUs, summing to 21 min.", "r²SCAN single point (48 atoms, 400 k-points, spin-polarised, light settings): 15 s on one H100 GPU.", "r²SCAN relaxation (12 atoms, 256 k-points, spin-polarised, 4 steps): 37 s on 4 vCPUs (AMD EPYC 9R45).", "r²SCAN relaxation (24 atoms, 392 k-points, spin-polarised, 5 steps): 47 s on 16 vCPUs (AMD EPYC).", "r²SCAN single point with band energies (12 atoms, 784 k-points, bands at 154 k-points, spin-polarised): 2.7 min on 4 vCPUs (Intel Xeon Platinum 8375C).", "Together these used 1.9 vCPU-hours and 15 s of an H100."]}}